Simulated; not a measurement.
{"formula": "SrCa3Ag4", "space_group": "Pmm2", "property": "relaxed structure and formation energy", "method": {"name": "r²SCAN", "program": "dft", "known_error": "On alloys and other crystals with few anions or none in our tests, it missed measured formation enthalpies by 0.05 eV per atom and volumes by 1.5% on average. Its competing phases and elements may have used any of our builds. Put on one zero, their energies agreed within 0.13 meV per atom in nine of ten, but about one magnetic run in fifty ended in another state."}, "notes": ["A learned potential took the relaxation's first steps, and DFT finished it. No distortion of lower symmetry was looked for, except any that an order of spins or orbitals brings, so the crystal may be unstable against one.", "The hull is built from a list of measured and predicted phases of these elements, in the same method. Most of those were relaxed by a learned potential and then loosely by DFT, which in a few left the potential's cell as it was.", "In our tests the cohesive energies of 22 transition metals missed by 0.4 eV per atom on average, and a compound carries its elements' errors in proportion.", "The states at the Fermi level are averaged over about 0.1 eV.", "A label such as Ca1 counts that element's sites, in the structure's order.", "The formation energy is relative to fcc Sr (ferromagnetic in r²SCAN, unlike the real metal; the moments lower that metal by about 8 meV per Sr atom), fcc Ca and fcc Ag.", "Our list of phases has no other structure of this formula, so none was compared.", "The relaxed crystal is itself among the listed phases, one from the Materials Project."], "structure": {"cell": {"a": 4.178, "b": 4.676, "c": 11.474}, "sites": [["Sr", "1a", 0, 0, 0], ["Ca", "1b", 0, 0.5, 0.2919], ["Ca", "1c", 0.5, 0, 0.5037], ["Ca", "1d", 0.5, 0.5, 0.7757], ["Ag", "1a", 0, 0, 0.7104], ["Ag", "1b", 0, 0.5, 0.5686], ["Ag", "1c", 0.5, 0, 0.2255], ["Ag", "1d", 0.5, 0.5, 0.0811]], "relaxed_in": "r²SCAN", "before_relaxation": {"source": "a calculated one from the Materials Project", "space_group": "Pmm2", "cell": {"a": 4.131, "b": 4.823, "c": 11.499}, "sites": [["Sr", "1a", 0, 0, 0], ["Ca", "1b", 0, 0.5, 0.2895], ["Ca", "1c", 0.5, 0, 0.5053], ["Ca", "1d", 0.5, 0.5, 0.7766], ["Ag", "1a", 0, 0, 0.7115], ["Ag", "1b", 0, 0.5, 0.5693], ["Ag", "1c", 0.5, 0, 0.2268], ["Ag", "1d", 0.5, 0.5, 0.0766]]}}, "values": {"formation_energy_eV_per_atom": -0.294, "energy_above_hull_meV_per_atom": 9, "cohesive_energy_eV_per_atom": 2.73, "band_gap_eV": 0.0, "states_at_fermi_level_per_eV_per_atom": 0.61, "unenhanced_sommerfeld_coefficient_mJ_per_K2_per_mol_of_atoms": 1.43, "density_g_per_cm3": 4.74, "volume_Å3_per_atom": 28.02, "magnetic_order": "none", "dimensions_of_bonding": 3, "is_polar": true, "nearest_neighbours_Å": {"Ag–Ag": 2.85, "Ca–Ag": 3.16, "Sr–Ag": 3.27}, "neighbours": {"Sr": "7 Ag (4 at 3.27, 1 at 3.32 and 2 at 3.33 Å) and 6 Ca (4 at 4.06 and 2 at 4.08 Å)", "Ca1": "7 Ag (1 at 3.17, 2 at 3.20 and 4 at 3.23 Å) and 4 Ca at 3.97 Å", "Ca2": "7 Ag (2 at 3.16, 1 at 3.19 and 4 at 3.22 Å) and 6 Ca (2 at 3.90 and 4 at 3.97 Å)", "Ca3": "7 Ag (2 at 3.16, 4 at 3.22 and 1 at 3.50 Å), 2 Ca at 3.90 Å and 4 Sr at 4.06 Å", "Ag1": "2 Ag at 2.85 Å (110° apart), 6 Ca (2 at 3.16 and 4 at 3.22 Å) and 1 Sr at 3.32 Å", "Ag2": "2 Ag at 2.85 Å (110° apart) and 7 Ca (2 at 3.16, 1 at 3.17 and 4 at 3.22 Å)", "Ag3": "2 Ag at 2.87 Å (109° apart), 5 Ca (1 at 3.19 and 4 at 3.23 Å) and 2 Sr at 3.33 Å", "Ag4": "2 Ag at 2.87 Å (109° apart), 3 Ca (2 at 3.20 and 1 at 3.50 Å) and 4 Sr at 3.27 Å"}, "lowest_mixture_of_other_formulas": [{"formula": "CaAg", "space_group": "Pnma", "share_of_atoms": 0.75, "formation_energy_eV_per_atom": -0.308, "structure_is_by_analogy": true}, {"formula": "SrAg", "space_group": "Pnma", "share_of_atoms": 0.25, "formation_energy_eV_per_atom": -0.29, "structure_is_from": "the Materials Project"}], "energy_above_that_mixture_meV_per_atom": 9}, "notes_on_the_results": {"notes": ["The CaAg in the mixture lies 2 meV per atom below a measured form, which is in space group Cmcm (COD 1509163).", "No lower state came from starting with parallel or opposed spins."]}, "run_times": {"relaxation_and_ground_state": ["The learned potential PET-MAD, first guess at the structure, which DFT may not use (8 atoms): 14 s on 4 vCPUs (Intel Xeon).", "r²SCAN single point, 11 runs (8 atoms): from 13 s (192 k-points, light settings) to 37 s (168 k-points, spin-polarised, light settings) on 4 vCPUs (AMD EPYC), summing to 4.7 min.", "r²SCAN single point, 2 runs (16 atoms, spin-polarised, light settings): 23 s (90 k-points) and 24 s (96 k-points) on 16 vCPUs (AMD EPYC).", "r²SCAN relaxation (8 atoms, 168 k-points, 4 steps): 12 s on 16 vCPUs (AMD EPYC).", "r²SCAN single point with band energies (8 atoms, 210 k-points, bands at 186 k-points): 13 s on 16 vCPUs (AMD EPYC).", "Together these used 39 vCPU-minutes."]}}